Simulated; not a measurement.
{"formula": "BaPdWO6", "space_group": "P312", "property": "lattice thermal conductivity", "of": {"temperature_K": 300}, "method": {"name": "the phonons' Boltzmann equation with three-phonon, four-phonon and isotope scattering, and wave-like tunnelling between branches, on forces from r²SCAN", "program": "The DFT code, phono3py 4.13 and FourPhonon 1.3, with our own scripts for the force constants", "known_error": "In our test of r²SCAN near 300 K on 44 crystals that are bonded in three dimensions, it lay typically 13% above single crystals' measured values and 50% above polycrystals', and one in ten was off by a factor of 2."}, "notes": ["The crystal is taken as perfectly ordered, and any mixing of its elements on one kind of site, as in a solid solution, would usually lower the conductivity, and greatly if their masses differ widely.", "The conductivity is a mean over directions, for the perfect lattice as it is at 0 K, whether or not that survives to this temperature.", "The force constants were fitted to the forces in 158 randomly displaced supercells, with Born charges found by perturbation theory with r²SCAN.", "The strongest bonds set the cubic forces' share, which says little of a loosely held atom.", "The carriers' medians are weighted by the heat that each mode carries, and that of the free path needn't be the product of the other two. These medians follow whichever modes still carry the heat, so more scattering can raise them.", "Branches are counted from the lowest at each wavevector.", "The phonons' mesh has 1,089 wavevectors, and a listed mode's share of the heat is that of all its equivalent wavevectors together. The modes nearest Γ also stand for the longer waves that the mesh misses, so their shares, and those of the lowest frequencies, depend on the mesh.", "Tunnelling between branches is in the conductivity, and is left out of the shares of the heat and of the medians.", "Wavevectors q are in the reciprocal axes of the conventional cell.", "The values leave out spin–orbit coupling.", "The remaining notes are on the crystal's structure and ground state.", "In our tests on compounds of Rh, Ir, Pd, Pt or Au with oxygen or a halogen, the gap in r²SCAN was typically 30 to 50% narrower than HSE06's, which may itself be too wide."], "values": {"conductivity_W_per_m_K": 3.8, "conductivity_by_axis_W_per_m_K": {"a": 4.4, "b": 4.4, "c": 2.6}, "isotopically_pure_conductivity_W_per_m_K": 3.8, "conductivity_in_100_nm_grains_W_per_m_K": 2.9, "conductivity_by_axis_within_one_100_nm_grain_W_per_m_K": {"a": 3.3, "b": 3.3, "c": 2.0}, "frequency_below_which_heat_is_carried_in_100_nm_grains_cm-1": {"50%": 58, "90%": 221}, "percent_of_heat_by_the_lowest_three_branches_in_100_nm_grains": 70, "lattice_thermal_diffusivity_mm2_per_s": 1.8, "isochoric_heat_capacity_MJ_per_m3_K": 2.08, "heat_carriers": {"median_free_path_nm": 17, "median_speed_km_per_s": 2.3, "median_lifetime_ps": 7.7, "percent_of_heat_capacity_that_carries_half_the_heat": 2.2}, "frequency_below_which_heat_is_carried_cm-1": {"50%": 52, "90%": 149}, "percent_of_heat_by_frequency_cm-1": {"0 to 50": 48, "50 to 100": 35, "100 to 150": 8, "150 to 200": 1, "200 to 250": 3, "250 to 300": 3, "over 300": 3}, "percent_of_heat_by_branch": {"1": 23, "2": 26, "3": 28, "4": 4, "5": 2, "6": 6, "7 to 27": 12}, "modes_that_carry_the_most_heat": [{"branch": 3, "at": "q = (1/11, 0, 0)", "equivalent_wavevectors": 6, "frequency_cm-1": 36, "speed_km_per_s": 5.2, "lifetime_ps": 47, "percent_of_heat": 10.4}, {"branch": 3, "at": "q = (1/11, 0, 1/9)", "equivalent_wavevectors": 12, "frequency_cm-1": 43, "speed_km_per_s": 4.7, "lifetime_ps": 11, "percent_of_heat": 3.6}, {"branch": 2, "at": "q = (1/11, 0, 1/9)", "equivalent_wavevectors": 12, "frequency_cm-1": 22, "speed_km_per_s": 2.4, "lifetime_ps": 40, "percent_of_heat": 3.4}, {"branch": 3, "at": "q = (0, 0, 1/9)", "equivalent_wavevectors": 2, "frequency_cm-1": 26, "speed_km_per_s": 3.9, "lifetime_ps": 57, "percent_of_heat": 2.5}, {"branch": 1, "at": "q = (1/11, 0, 1/9)", "equivalent_wavevectors": 12, "frequency_cm-1": 21, "speed_km_per_s": 2.5, "lifetime_ps": 23, "percent_of_heat": 2.1}, {"branch": 2, "at": "q = (1/11, 1/11, 0)", "equivalent_wavevectors": 6, "frequency_cm-1": 31, "speed_km_per_s": 2.6, "lifetime_ps": 35, "percent_of_heat": 1.5}, {"branch": 2, "at": "q = (1/11, 0, 0)", "equivalent_wavevectors": 6, "frequency_cm-1": 19, "speed_km_per_s": 2.8, "lifetime_ps": 23, "percent_of_heat": 1.4}, {"branch": 3, "at": "q = (1/11, 1/11, 0)", "equivalent_wavevectors": 6, "frequency_cm-1": 58, "speed_km_per_s": 4.5, "lifetime_ps": 9.9, "percent_of_heat": 1.2}], "heat_capacity_weighted_anharmonic_linewidth_percent_of_frequency": 1.6, "cubic_forces_at_classical_thermal_displacements_percent_of_harmonic": 16, "four_phonon_percent_of_heat_carrying_phonons_scattering": 6, "tunnelling_percent_of_conductivity": 5}, "structure": {"cell": {"a": 5.256, "c": 5.719}, "sites": [["Ba", "1a", 0, 0, 0], ["Pd", "1d", "1/3", "2/3", 0.5], ["W", "1f", "2/3", "1/3", 0.5], ["O", "6l", 0.3895, 0.0112, 0.6897]], "relaxed_in": "r²SCAN", "starting_structure": "a calculated one from the Alexandria database"}, "ground_state": {"method": "r²SCAN", "program": "dft", "energy_above_hull_meV_per_atom": 79, "magnetic_order": "none"}, "notes_on_the_results": {"notes": ["The conductivity would be 6% higher without four-phonon scattering, and unchanged in the relaxation-time approximation.", "Our own correction for the longest sound waves, which phono3py's mesh samples poorly, gives 10% of the conductivity.", "The grains' walls are taken to scatter every phonon. The conductivity in grains includes 0.18 W/(m K) of tunnelling, which was calculated again with the walls' scattering added to the modes' widths. The values by axis within one grain include tunnelling.", "Tunnelling isn't calculated again for the mean values without four-phonon scattering and with one isotope of each element, but is held at 0.18 W/(m K).", "By the fitted force constants, the lowest optical mode at Γ is 82 cm⁻¹, moving the atoms mostly along c, with 37% of its kinetic energy on Ba, 34% on O and 25% on Pd; and the lowest mode of the waves that double the cell, at L, is 26 cm⁻¹, moving the atoms mostly perpendicular to c, with 42% of its kinetic energy on Ba, 26% on W, 19% on O and 13% on Pd. Under 40 cm⁻¹ the fit can be off by tens of cm⁻¹, and can hide a weak instability. A mode can be low because its atoms are heavy, so these shares needn't show which atom is held most loosely.", "A separate calculation of its harmonic spectrum, by frozen waves, found no imaginary mode at its own wavevectors."]}, "run_times": {"this_property": ["Drawing of randomly displaced supercells: 1 s on 4 vCPUs (AMD EPYC).", "r²SCAN single point, 108 runs: from 6 s (27 atoms, 36 k-points) to 25 s (45 atoms, 12 k-points) on 16 vCPUs, summing to 18 min.", "r²SCAN single point, 54 runs: from 11 s (27 atoms, 12 k-points) to 43 s (36 atoms, 12 k-points) on 4 vCPUs, summing to 21 min.", "r²SCAN DFPT permittivity and Born charges with their ground state (9 atoms, 5×5×5 k-mesh, further k-points of its own for the field's response): 12 s on 16 vCPUs (Intel Xeon).", "phono3py and FourPhonon, phonon Boltzmann transport with three-phonon scattering and randomly sampled four-phonon processes, after a fit of force constants to given forces (9 atoms, 1,089 three-phonon q-points): 4.8 min on 16 vCPUs (AMD EPYC).", "Together these used 7.6 vCPU-hours."]}}